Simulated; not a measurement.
{"formula": "CrSeS", "space_group": "R3m", "property": "Bader charges", "method": {"name": "r²SCAN+rVV10, with Bader's analysis of the density", "program": "our DFT code", "known_error": "In our tests on over 100 crystals, our DFT code's and VASP's mean charges of an element differed by 0.01 e in the median, and by about 0.3 e at most, in perchlorates, where our DFT code's match a calculation with all the electrons."}, "notes": ["A Bader charge is not an oxidation state: in a salt it's usually smaller, and in an alloy it also counts how the atoms share the space.", "Our own script averages the atoms' charges, and gives any maximum of the density on a bond between two like atoms of a non-metal or metalloid to those atoms.", "Electrons between the atoms, as in an electride, count as an atom's unless the density has a maximum there.", "The remaining notes are on the crystal's structure and ground state.", "Without a U, r²SCAN+rVV10 can turn an insulating sulfide or selenide with moments into a metal, as r²SCAN did GaV₄S₈ in our tests, though most such metals had no gap in HSE06 either.", "r²SCAN+rVV10 can give a metal moments that are too large, or that the real one lacks, and can choose the wrong order."], "values": {"mean_charges_e": {"Cr": 1.29, "Se": -0.54, "S": -0.75}, "mean_basin_volumes_Å3": {"Cr": 9.5, "Se": 25.8, "S": 23.3}}, "structure": {"cell": {"a": 3.383, "c": 17.74}, "sites": [["Cr", "3a", 0, 0, 0], ["Se", "3a", 0, 0, 0.2433], ["S", "3a", 0, 0, 0.7374]], "relaxed_in": "r²SCAN+rVV10", "starting_structure": "a calculated one from the Alexandria database"}, "ground_state": {"method": "r²SCAN+rVV10", "program": "our DFT code", "energy_above_hull_meV_per_atom": 120, "magnetic_order": "ferromagnetic"}, "notes_on_the_results": {"notes": ["The remaining notes are on the crystal's structure and ground state.", "The crystal's relaxation began in space group Cm with 3 atoms in the primitive cell, and ended within 0.03 Å of the higher symmetry of space group R3m."]}, "run_times": {"this_property": ["Our DFT code, r²SCAN+rVV10 single point with Bader charges (3 atoms, 3,840 k-points, spin-polarised): 32 s on 16 vCPUs (AMD EPYC)."]}}